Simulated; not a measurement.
{"material": "amorphous SiO₂/largely crystalline HfO₂ with an oxide layer of 75% In and 25% La", "family": "dipole layers between amorphous silica and largely crystalline hafnia", "design": {"dopant": "La", "codopant": "In", "share": 75}, "added_cations_1e14_per_cm2": {"In": 5.44, "La": 1.81}, "method": "Learned potentials made this structure. NEP89 quenched the two films, and PET-MAD relaxed them, and then, with every mass set to 25 u, melted the middle of the stack at 5000 K, held it at 3200 K for 4.5 ps, cooled it to 1400 K in 9 ps and then to 100 K, and relaxed it. r²SCAN at 500 eV (PAW, Γ point, dipole correction) then relaxed it for up to 12 steps, towards 0.12 eV/Å. Atoms tagged 0 stayed where the potentials put them, and those tagged 2 moved as one body. The undoped stacks' and crystalline oxides' values were calculated beforehand in the DFT code, with the same PAW files. A threshold shift is the vacuum step of a blank, which is the same stack with a layer of HfO₂, less this stack's.", "check_against_measurements": "This method missed its check: for six elements, differences between mean shifts were 0.32 V off, where 0.25 was allowed and predicting no change gives 0.44. That supports a large change's direction, and not its size. The other quantities are unchecked. No measured shift was compared for In.", "limits": "There is no silicon channel, gate metal or fixed charge, and the layer was put at the interface by hand. The potentials have no explicit long-range electrostatics. PET-MAD's energies favour large dipoles more than r²SCAN's do, so it probably exaggerates differences between layers. The slab's free faces can set its gap. The melt's height is fixed by an assumed volume for each oxide, which the added thickness mostly repeats.", "note": "This is one small glass. Its step scatters from glass to glass by 0.6 to 1.2 V, depending on the layer, so only the mean of many is a prediction. A state's shares are as the DFT code divides it among the atoms, and another division would give other shares.", "zero_of_the_shifts": "The blank only adds HfO₂ to HfO₂, which should shift nothing, yet its vacuum step lies 0.26 ± 0.05 V from that of the stack with no layer, for an unknown cause. So the zero of these shifts is unsure by about that much, and those from the blank were mostly more negative than the measured ones. This layer's mean shift is negative from the blank and positive from the stack with no layer, so the calculation doesn't show which way it moves a threshold.", "threshold_shift_of_all_cells_V": {"mean": -0.252, "standard_error": 0.069, "cells": 127, "mean_from_the_stack_with_no_layer": 0.016}, "r2SCAN": {"vacuum_step_hafnia_less_silica_eV": -2.014, "slab_gap_eV": 2.408, "highest_filled_state_shares": {"O": 0.94, "Si": 0.03, "Hf": 0.0, "In": 0.0, "La": 0.02}, "lowest_empty_state_shares": {"O": 0.58, "Si": 0.02, "Hf": 0.05, "In": 0.33, "La": 0.02}, "threshold_shift_V": 0.337, "largest_force_left_eV_per_angstrom": 0.083, "dopants": {"In": {"effective_coordination_number": 4.27, "oxygen_bond_angstrom": 2.11, "share_of_its_oxygens_on_Si": 0.29, "share_of_its_oxygens_on_Hf": 0.67}, "La": {"effective_coordination_number": 4.37, "oxygen_bond_angstrom": 2.363, "share_of_its_oxygens_on_Si": 0.38, "share_of_its_oxygens_on_Hf": 0.5}}, "Si_O_Si_bridges": 44, "oxygens_on_one_Si": 8, "O_O_bonds": 0}, "structure_from_the_learned_potentials": {"cell_angstrom": [10.5, 10.5, 29.0], "elements": "O O O O Si O O Si Si Si O O Si O O O O Si Si O O O O O Si Si O Si O O O O O Si Si Si O Si Si Si Si O O O O O O Si O O O O O O O O O O Si Si Si O O Si O O Si O O O Si O O O Hf O O Hf O O O Hf O O Hf O Hf Hf O O O O Hf Hf Hf O O O Hf Hf O O O O O O O Hf Hf Hf Hf O O Hf Hf O O O O Hf O O Hf Hf O Hf O Hf O O O Hf O O O O O O Hf O O O O O In O O In La O O In O O O In O O In O O La O In", "tags": "01001011111001110110111010011010100000000111001001101010000100000110111021211212122221222112111221122222221111111222111112112112121212122222121111111111111111111111", "positions_angstrom": [[6.782, 2.084, 7.483], [9.044, 5.816, 10.208], [2.41, 1.189, 8.281], [6.141, 0.869, 5.244], [1.323, 7.138, 10.97], [6.708, 7.78, 6.512], [5.595, 7.381, 11.998], [1.609, 0.749, 12.529], [10.353, 4.951, 9.797], [7.215, 7.524, 12.286], [2.263, 3.43, 12.085], [4.824, 8.987, 5.364], [7.979, 6.825, 6.93], [4.765, 2.428, 11.895], [4.817, 6.119, 9.815], [1.196, 5.641, 10.426], [10.348, 5.186, 8.165], [2.643, 0.338, 9.678], [8.999, 7.405, 9.822], [9.706, 1.882, 7.886], [1.758, 0.884, 10.916], [0.123, 8.059, 14.678], [10.357, 3.641, 10.813], [5.014, 4.557, 7.681], [5.293, 1.062, 11.094], [10.426, 5.354, 6.55], [1.465, 5.712, 6.098], [0.651, 3.382, 12.241], [2.216, 9.328, 9.26], [2.702, 5.34, 8.376], [0.387, 1.854, 12.81], [10.083, 3.88, 5.993], [2.903, 0.913, 13.439], [9.359, 0.531, 8.72], [7.016, 2.098, 5.87], [4.957, 0.007, 5.972], [5.346, 5.989, 5.422], [6.513, 0.741, 8.34], [1.21, 9.049, 8.004], [5.143, 7.518, 6.032], [9.977, 2.309, 6.339], [7.96, 8.089, 10.887], [0.923, 9.786, 12.859], [0.277, 4.352, 13.526], [9.336, 6.486, 6.055], [7.905, 10.429, 8.359], [4.096, 0.262, 10.336], [2.366, 6.455, 7.249], [0.948, 1.643, 6.004], [6.148, 0.224, 12.114], [6.214, 1.396, 9.789], [7.331, 5.355, 7.119], [0.056, 7.923, 10.222], [8.602, 1.874, 5.53], [3.811, 3.652, 9.937], [1.222, 7.476, 7.794], [6.362, 3.542, 5.47], [3.753, 7.246, 6.895], [2.174, 0.802, 6.684], [4.376, 6.566, 11.322], [5.979, 4.816, 6.4], [10.334, 9.829, 8.279], [5.356, 10.391, 7.569], [4.13, 4.898, 8.997], [1.809, 9.721, 6.656], [2.942, 7.398, 11.153], [3.77, 3.651, 11.56], [3.577, 0.885, 5.864], [9.334, 0.736, 10.312], [4.181, 5.138, 12.119], [1.316, 8.394, 13.621], [8.545, 7.534, 8.25], [7.449, 5.541, 21.93], [0.565, 7.182, 17.9], [2.197, 6.66, 22.227], [2.19, 7.152, 20.013], [2.593, 5.056, 16.147], [9.199, 1.409, 22.228], [0.696, 9.885, 18.739], [7.447, 8.068, 21.738], [2.092, 4.332, 19.683], [3.947, 4.077, 23.327], [3.939, 2.82, 21.743], [5.697, 8.033, 23.689], [2.197, 1.412, 22.228], [5.061, 3.14, 15.374], [5.699, 6.659, 22.221], [3.946, 9.326, 23.324], [2.2, 5.226, 23.756], [3.448, 7.391, 17.764], [0.26, 1.794, 18.035], [0.444, 8.067, 21.74], [7.447, 7.769, 19.567], [2.164, 0.806, 18.031], [3.923, 3.267, 19.626], [5.7, 5.225, 23.75], [0.445, 2.818, 21.745], [8.881, 9.278, 19.572], [5.44, 0.415, 18.29], [5.698, 1.41, 22.226], [9.198, 2.782, 23.698], [2.195, 8.034, 23.696], [5.697, 10.474, 23.753], [2.198, 10.476, 23.754], [3.947, 0.295, 21.934], [7.447, 2.817, 21.742], [6.074, 9.039, 18.647], [8.799, 5.111, 17.306], [7.32, 2.838, 19.654], [0.34, 3.162, 19.529], [4.053, 8.112, 19.527], [8.884, 4.036, 19.155], [8.916, 6.331, 15.651], [0.447, 9.322, 23.325], [7.448, 9.322, 23.323], [9.198, 10.472, 23.755], [5.78, 3.963, 19.856], [3.659, 10.004, 18.985], [5.64, 6.963, 20.124], [9.263, 0.379, 18.42], [9.256, 6.815, 20.14], [7.448, 0.292, 21.936], [2.145, 5.72, 18.116], [4.772, 4.924, 16.348], [9.197, 8.031, 23.693], [0.242, 8.122, 19.677], [4.015, 1.923, 18.084], [7.449, 4.076, 23.323], [7.763, 6.824, 17.872], [9.196, 5.225, 23.752], [4.944, 10.372, 16.229], [0.448, 4.074, 23.329], [2.104, 1.783, 19.951], [5.696, 2.785, 23.694], [5.27, 6.826, 15.767], [0.448, 0.291, 21.935], [0.45, 5.54, 21.936], [2.196, 2.784, 23.7], [9.199, 6.658, 22.223], [3.939, 8.07, 21.74], [9.195, 1.653, 20.115], [3.946, 5.543, 21.935], [5.742, 1.375, 20.086], [9.313, 3.611, 15.966], [3.822, 8.467, 15.952], [7.385, 1.401, 17.999], [2.135, 2.006, 16.23], [7.355, 2.684, 15.629], [8.379, 0.289, 12.382], [7.817, 1.326, 14.311], [7.552, 8.601, 13.46], [9.674, 6.113, 13.752], [6.885, 4.33, 16.873], [0.436, 4.552, 17.784], [2.214, 9.812, 16.534], [0.903, 3.601, 15.817], [2.78, 8.231, 14.19], [7.897, 6.136, 12.763], [0.438, 8.788, 16.572], [4.073, 4.799, 18.192], [9.079, 9.7, 16.765], [7.415, 8.125, 15.787], [0.847, 7.179, 12.557], [3.858, 1.438, 15.154]]}, "structure_after_r2SCAN": {"cell_angstrom": [10.5, 10.5, 29.0], "elements": "O O O O Si O O Si Si Si O O Si O O O O Si Si O O O O O Si Si O Si O O O O O Si Si Si O Si Si Si Si O O O O O O Si O O O O O O O O O O Si Si Si O O Si O O Si O O O Si O O O Hf O O Hf O O O Hf O O Hf O Hf Hf O O O O Hf Hf Hf O O O Hf Hf O O O O O O O Hf Hf Hf Hf O O Hf Hf O O O O Hf O O Hf Hf O Hf O Hf O O O Hf O O O O O O Hf O O O O O In O O In La O O In O O O In O O In O O La O In", "tags": "01001011111001110110111010011010100000000111001001101010000100000110111021211212122221222112111221122222221111111222111112112112121212122222121111111111111111111111", "positions_angstrom": [[6.782, 2.084, 7.483], [9.02, 5.805, 10.211], [2.41, 1.189, 8.281], [6.141, 0.869, 5.244], [1.263, 7.094, 10.888], [6.708, 7.78, 6.512], [5.472, 7.466, 11.939], [1.365, 0.704, 12.408], [10.308, 4.927, 9.768], [7.098, 7.538, 12.16], [2.179, 3.441, 12.11], [4.824, 8.987, 5.364], [7.979, 6.825, 6.93], [4.696, 2.45, 11.912], [4.812, 6.112, 9.816], [1.162, 5.583, 10.393], [10.348, 5.186, 8.165], [2.576, 0.34, 9.666], [8.976, 7.388, 9.802], [9.706, 1.882, 7.886], [1.571, 0.864, 10.815], [-0.079, 7.938, 14.511], [10.305, 3.591, 10.721], [5.014, 4.557, 7.681], [5.212, 1.081, 11.095], [10.426, 5.354, 6.55], [1.465, 5.712, 6.098], [0.552, 3.395, 12.17], [2.221, 9.318, 9.249], [2.702, 5.34, 8.376], [0.239, 1.88, 12.745], [10.083, 3.88, 5.993], [2.69, 0.789, 13.273], [9.359, 0.531, 8.72], [7.016, 2.098, 5.87], [4.957, 0.007, 5.972], [5.346, 5.989, 5.422], [6.513, 0.741, 8.34], [1.21, 9.049, 8.004], [5.143, 7.518, 6.032], [9.977, 2.309, 6.339], [7.901, 8.087, 10.809], [0.578, 9.79, 12.747], [0.049, 4.381, 13.4], [9.336, 6.486, 6.055], [7.905, 10.429, 8.359], [3.988, 0.313, 10.382], [2.366, 6.455, 7.249], [0.948, 1.643, 6.004], [6.036, 0.187, 12.088], [6.149, 1.381, 9.786], [7.331, 5.355, 7.119], [0.032, 7.901, 10.125], [8.602, 1.874, 5.53], [3.761, 3.667, 9.949], [1.222, 7.476, 7.794], [6.362, 3.542, 5.47], [3.753, 7.246, 6.895], [2.174, 0.802, 6.684], [4.294, 6.583, 11.286], [5.979, 4.816, 6.4], [10.334, 9.829, 8.279], [5.356, 10.391, 7.569], [4.13, 4.898, 8.997], [1.809, 9.721, 6.656], [2.862, 7.381, 11.074], [3.691, 3.671, 11.568], [3.577, 0.885, 5.864], [9.293, 0.746, 10.307], [4.092, 5.169, 12.114], [1.059, 8.382, 13.444], [8.545, 7.534, 8.25], [6.758, 5.617, 21.632], [-0.121, 7.188, 17.655], [1.506, 6.736, 21.928], [1.517, 7.215, 19.74], [2.029, 5.123, 15.91], [8.508, 1.484, 21.93], [0.039, 9.937, 18.461], [6.756, 8.143, 21.44], [1.465, 4.372, 19.415], [3.256, 4.152, 23.028], [3.248, 2.896, 21.445], [5.006, 8.109, 23.391], [1.506, 1.487, 21.93], [4.554, 3.273, 15.127], [5.008, 6.735, 21.923], [3.255, 9.401, 23.026], [1.509, 5.302, 23.458], [2.783, 7.462, 17.514], [-0.396, 1.848, 17.714], [-0.247, 8.142, 21.442], [6.761, 7.843, 19.282], [1.515, 0.85, 17.733], [3.308, 3.316, 19.343], [5.009, 5.3, 23.452], [-0.246, 2.893, 21.447], [8.212, 9.341, 19.262], [4.81, 0.492, 18.029], [5.007, 1.485, 21.928], [8.507, 2.857, 23.4], [1.504, 8.109, 23.398], [5.006, 10.549, 23.455], [1.507, 10.551, 23.456], [3.256, 0.37, 21.636], [6.756, 2.893, 21.444], [5.406, 9.114, 18.383], [8.246, 5.26, 17.074], [6.687, 2.948, 19.338], [-0.292, 3.209, 19.238], [3.378, 8.199, 19.265], [8.283, 4.124, 18.914], [8.455, 6.546, 15.491], [-0.244, 9.398, 23.027], [6.757, 9.397, 23.025], [8.507, 10.548, 23.456], [5.145, 4.053, 19.592], [3.012, 10.086, 18.71], [4.953, 7.038, 19.837], [8.608, 0.448, 18.119], [8.567, 6.882, 19.851], [6.757, 0.368, 21.638], [1.527, 5.763, 17.859], [4.182, 5.031, 16.125], [8.506, 8.106, 23.394], [-0.446, 8.181, 19.392], [3.377, 1.994, 17.769], [6.758, 4.151, 23.025], [7.1, 6.906, 17.603], [8.506, 5.3, 23.454], [4.395, 10.451, 16.02], [-0.243, 4.149, 23.031], [1.43, 1.825, 19.656], [5.006, 2.86, 23.396], [4.703, 6.903, 15.587], [-0.243, 0.366, 21.637], [-0.241, 5.615, 21.638], [1.505, 2.86, 23.402], [8.509, 6.734, 21.925], [3.248, 8.145, 21.442], [8.528, 1.713, 19.815], [3.256, 5.619, 21.637], [5.047, 1.503, 19.801], [8.746, 3.881, 15.604], [3.272, 8.582, 15.787], [6.74, 1.462, 17.735], [1.536, 2.036, 15.933], [6.836, 2.878, 15.316], [8.256, 0.335, 12.352], [7.567, 1.478, 14.181], [7.473, 8.594, 13.338], [9.381, 6.133, 13.688], [6.346, 4.411, 16.696], [-0.157, 4.576, 17.512], [1.587, 9.852, 16.287], [0.334, 3.64, 15.544], [2.561, 8.313, 13.915], [7.664, 6.099, 12.618], [-0.197, 8.81, 16.335], [3.465, 4.881, 17.961], [8.466, 9.756, 16.469], [6.794, 8.202, 15.547], [0.687, 7.14, 12.421], [3.367, 1.574, 14.992]]}, "run_times": ["melt and quench of 2 cells with the learned potential PET-MAD, 64 runs (164 atoms): 2,007 to 5,425 s each on 4 vCPUs (AMD EPYC, Intel Xeon).", "r²SCAN relaxation, 127 runs (164 atoms): 134 to 1,088 s each on 16 vCPUs (AMD EPYC, Intel Xeon).", "HSE06 single point, 4 runs (164 atoms): 428 to 749 s each on 16 vCPUs (AMD EPYC)."]}